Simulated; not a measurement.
{"material": "amorphous Ga₂₉Sn₂₈In₂₂Zn₂₁ oxide", "family": "amorphous oxide semiconductors", "design": {"base": "Zn", "second": "Sn", "second_percent": 28, "third": "Ga", "third_percent": 29, "fourth": "In", "fourth_percent": 22}, "nominal_atomic_percent": {"Ga": 11.44, "In": 8.68, "O": 60.55, "Sn": 11.05, "Zn": 8.28}, "method": "One cell of this glass, which learned potentials quenched from the melt and DFT then relaxed. One cell's values scatter about the glass's. Springs kept the hot anions from pairing. So fast a quench leaves more disorder than a real glass has, and the composition may really crystallise or unmix. VASP then calculated the cells in r²SCAN+rVV10 at one k-point, without spin. A cell counts as relaxed if no force is over 0.15 eV/Å. A learned potential proposes how the ions follow a strain or a field, and directions in which it slides are pinned. That can leave one cell's modulus a fifth too high. The moduli are Voigt's averages, an upper bound. Neighbours are counted within 1.32 times the cation's usual distance to its three nearest anions, and their means are over the cations. The mean bond length averages each kind of bond's median. The formation energy is from the elements' crystals and molecules, whose runs had their own cutoff and k-meshes, with no correction. The electrons' responses are plain r²SCAN's. ε∞ is from our DFT code, by perturbation theory on a 3×3×3 mesh, with the cells as VASP had relaxed them. The ions' part of κ is VASP's, with Born charges from a finite field at one k-point. The spectrum is VASP's, of independent electrons on a 3×3×3 mesh, with the empty bands raised by HSE06's shift. Tauc's line is fitted where α is 30,000 to 200,000 per cm, and no gap is given where it ends well below the cells' lowest transitions. The index is at 633 nm, from our DFT code's ε∞, with that spectrum's dispersion.", "check_against_measurements": {"summary": "Against measurements on dense films and bulk glasses of oxides and oxynitrides, this method's mean error, and its root-mean-square error in a change, were: density 1% low and 5% (45 cases); Young's modulus 18% low and 21% (29 cases); index 1% high and 3% (34 cases); dielectric constant κ 3% low and 37% (76 cases); Tauc gap 13% low and 23% (31 cases, and 1 with no value). Over amorphous materials of all sorts, they were 1% high and 2% for 50 bond lengths, and 1% high and 13% for 53 coordination numbers. No formation energy or thermal conductivity was compared. Those cases had ε∞ from VASP's finite field at one k-point, so the index and κ with our DFT code's ε∞ haven't been compared with measurements.", "properties": {"density": {"bar": "met", "least_change_taken_as_resolved": "12%"}, "Young's modulus": {"bar": "missed, with an error in a change of 21% (23% among films), against a bar of 11% and 64% for predicting no change", "least_change_taken_as_resolved": "26%"}, "refractive index": {"bar": "missed, with an error in a change of 4.1% among films, against a bar of 3.5% and 19% for predicting no change", "least_change_taken_as_resolved": "7%"}, "dielectric constant κ": {"bar": "missed, with an error in a change of 37% (45% among films), against a bar of 15% and 90% for predicting no change", "least_change_taken_as_resolved": "57%"}, "mean bond length": {"bar": "missed, with an error in a change of 2.7% among films, against a bar of 2% and 22% for predicting no change", "least_change_taken_as_resolved": "4%"}, "mean coordination number": {"bar": "missed, with an error in a change of 13% (15% among films), against a bar of 10% and 69% for predicting no change", "least_change_taken_as_resolved": "17%"}}}, "atoms_in_the_cell": {"Ga": 12, "In": 8, "O": 60, "Sn": 11, "Zn": 8}, "density_g_per_cm3": 5.966, "youngs_modulus_gpa": 115.687, "mean_coordination": 5.026, "mean_bond_length_angstrom": 2.026, "formation_energy_ev_per_atom": -1.815, "static_dielectric_constant": 12.179, "refractive_index": 2.052, "bulk_modulus_gpa": 106.301, "shear_modulus_gpa": 43.867, "electronic_dielectric_constant": 4.019, "hse06_gap_between_levels_at_gamma_ev": 2.509, "failures": [], "structure_from_the_learned_potential": {"cubic_cell_side_angstrom": 10.834, "positions_angstrom": {"Ga": [[10.291, 10.376, 9.293], [0.712, 2.617, 9.816], [6.906, 3.781, 5.79], [9.822, 7.152, 8.356], [0.053, 9.274, 6.396], [1.234, 9.566, 1.263], [6.972, 0.03, 8.254], [0.826, 1.571, 5.46], [6.452, 8.634, 10.42], [6.375, 7.693, 7.481], [4.551, 9.198, 1.791], [8.855, 9.898, 1.4]], "In": [[2.348, 5.188, 2.906], [0.643, 4.363, 7.256], [5.42, 0.073, 4.741], [3.746, 3.129, 5.875], [9.33, 1.894, 7.126], [4.031, 5.707, 7.988], [3.33, 3.79, 0.185], [8.398, 3.386, 0.588]], "O": [[3.902, 1.409, 4.541], [1.697, 0.56, 1.378], [0.792, 0.775, 9.057], [9.531, 0.449, 2.455], [7.373, 3.883, 9.703], [10.292, 9.948, 0.243], [2.613, 6.852, 9.004], [8.875, 1.222, 5.181], [4.514, 7.36, 6.633], [2.515, 4.972, 6.631], [6.563, 2.966, 4.129], [0.898, 6.159, 1.554], [6.614, 10.556, 6.464], [4.693, 4.24, 9.465], [7.149, 10.669, 3.677], [10.381, 3.182, 8.461], [6.973, 7.049, 0.316], [10.61, 6.305, 6.797], [5.64, 6.715, 8.854], [8.438, 4.749, 5.693], [6.04, 5.78, 3.788], [1.542, 4.481, 10.022], [10.297, 2.505, 0.339], [5.382, 4.303, 6.73], [9.54, 3.102, 2.857], [3.768, 3.998, 3.984], [1.896, 3.138, 1.998], [4.584, 2.61, 1.535], [2.032, 2.169, 6.759], [10.701, 3.164, 5.692], [9.444, 8.628, 5.409], [10.146, 6.361, 9.899], [5.73, 8.127, 2.78], [4.014, 5.254, 1.556], [7.08, 4.785, 1.634], [8.832, 6.267, 3.637], [8.158, 6.948, 7.638], [4.703, 9.011, 10.808], [7.229, 10.009, 0.578], [7.312, 2.548, 7.146], [4.16, 9.26, 4.826], [0.461, 8.923, 2.924], [0.108, 0.239, 6.447], [10.504, 8.871, 8.181], [8.802, 0.378, 8.505], [6.812, 7.687, 5.583], [7.308, 1.97, 1.573], [4.73, 0.159, 2.189], [8.83, 8.107, 1.989], [3.072, 6.809, 4.167], [1.313, 1.288, 3.766], [1.54, 8.454, 10.661], [2.827, 8.947, 2.149], [6.138, 1.117, 9.541], [4.452, 1.882, 7.54], [3.236, 9.967, 8.215], [6.746, 9.091, 8.675], [2.6, 2.177, 9.916], [0.539, 5.747, 4.1], [1.613, 8.505, 5.818]], "Sn": [[8.076, 1.626, 3.392], [2.733, 1.03, 8.307], [7.223, 6.774, 2.284], [0.204, 1.821, 2.104], [1.203, 6.461, 10.404], [10.473, 7.155, 2.789], [5.923, 2.891, 8.582], [3.18, 1.494, 2.624], [8.645, 6.746, 5.685], [5.401, 4.11, 2.722], [4.992, 7.346, 4.596]], "Zn": [[3.205, 8.624, 9.67], [9.886, 4.319, 4.323], [3.38, 8.975, 6.632], [6.463, 5.519, 10.099], [8.201, 10.156, 5.298], [1.657, 6.517, 5.641], [2.269, 8.727, 3.929], [6.024, 0.805, 0.736]]}}, "structure_relaxed_by_dft": {"cubic_cell_side_angstrom": 10.814, "positions_angstrom": {"Ga": [[10.267, 10.357, 9.28], [0.716, 2.601, 9.787], [6.885, 3.759, 5.775], [9.764, 7.12, 8.361], [0.055, 9.236, 6.392], [1.227, 9.552, 1.263], [6.955, 0.05, 8.219], [0.83, 1.562, 5.453], [6.427, 8.597, 10.376], [6.354, 7.691, 7.463], [4.553, 9.185, 1.783], [8.821, 9.885, 1.408]], "In": [[2.344, 5.186, 2.904], [0.627, 4.371, 7.248], [5.424, 0.084, 4.69], [3.731, 3.13, 5.868], [9.315, 1.895, 7.108], [4.017, 5.708, 7.978], [3.322, 3.79, 0.189], [8.393, 3.391, 0.59]], "O": [[3.879, 1.402, 4.546], [1.707, 0.571, 1.36], [0.808, 0.762, 9.037], [9.531, 0.451, 2.455], [7.354, 3.883, 9.688], [10.272, 9.938, 0.255], [2.569, 6.845, 8.946], [8.852, 1.224, 5.17], [4.518, 7.338, 6.616], [2.508, 4.955, 6.623], [6.539, 2.937, 4.116], [0.876, 6.148, 1.552], [6.6, 10.536, 6.426], [4.681, 4.251, 9.452], [7.164, 10.619, 3.643], [10.349, 3.18, 8.446], [6.976, 7.026, 0.319], [10.574, 6.298, 6.793], [5.588, 6.765, 8.882], [8.429, 4.717, 5.688], [6.039, 5.755, 3.802], [1.536, 4.475, 9.985], [10.278, 2.491, 0.328], [5.373, 4.316, 6.725], [9.525, 3.105, 2.835], [3.758, 3.988, 3.974], [1.891, 3.156, 1.983], [4.582, 2.605, 1.532], [2.031, 2.158, 6.76], [10.697, 3.165, 5.677], [9.442, 8.579, 5.38], [10.093, 6.339, 9.917], [5.721, 8.096, 2.769], [4.019, 5.259, 1.551], [7.083, 4.769, 1.644], [8.819, 6.227, 3.628], [8.105, 6.885, 7.63], [4.684, 9.013, 10.774], [7.199, 9.979, 0.572], [7.289, 2.523, 7.138], [4.165, 9.247, 4.813], [0.461, 8.92, 2.945], [0.095, 0.227, 6.434], [10.45, 8.841, 8.176], [8.785, 0.403, 8.506], [6.815, 7.684, 5.555], [7.3, 1.964, 1.558], [4.732, 0.164, 2.212], [8.818, 8.092, 2.005], [3.077, 6.8, 4.149], [1.314, 1.296, 3.75], [1.528, 8.427, 10.643], [2.824, 8.939, 2.144], [6.104, 1.12, 9.525], [4.451, 1.888, 7.525], [3.261, 9.953, 8.21], [6.773, 9.085, 8.644], [2.617, 2.167, 9.91], [0.546, 5.748, 4.113], [1.632, 8.491, 5.823]], "Sn": [[8.069, 1.616, 3.377], [2.747, 1.03, 8.299], [7.22, 6.754, 2.283], [0.208, 1.826, 2.09], [1.184, 6.447, 10.379], [10.458, 7.151, 2.813], [5.912, 2.898, 8.574], [3.175, 1.494, 2.621], [8.626, 6.712, 5.678], [5.397, 4.101, 2.717], [4.991, 7.333, 4.583]], "Zn": [[3.193, 8.593, 9.645], [9.87, 4.31, 4.304], [3.4, 8.976, 6.624], [6.421, 5.513, 10.08], [8.2, 10.111, 5.274], [1.679, 6.51, 5.639], [2.275, 8.732, 3.933], [6.008, 0.804, 0.722]]}}, "run_times": ["r²SCAN response to a field in our DFT code, 4 runs (99 to 101 atoms): 26 to 34 s each on one H100."]}